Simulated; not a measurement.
{"formula": "Sc2MgSn3", "space_group": "C2/c", "property": "Mössbauer parameters", "of": {"nucleus": "119Sn"}, "method": {"name": "r²SCAN", "program": "dft", "known_error": "In our tests its isomer shifts missed 27 measured ones by 0.12 mm/s on average, and its splittings were typically a quarter off, and too large for tin(II)."}, "notes": ["The parameters are for atoms at rest. Velocities are for the γ ray of 23.87 keV. The splitting has the sign of eQVzz, for the excited level's tabulated quadrupole moment Q of −132 mb (Stone, IAEA, INDC(NDS)-0833, 2021). A site's number counts its element's sites in the structure's order.", "The isomer shift is against CaSnO₃ or SnO₂, from the density at the nucleus by a straight line that is fitted to the measured shifts of 27 sites. How well it ranks similar crystals hasn't been tested.", "Spin–orbit coupling is left out, which can move the gradients at and beside Sn. In our tests it moved some heavy elements' by next to nothing, and Bi's in Bi₂Se₃ by over half.", "Where the asymmetry is near 1, the signs and Vzz's axis say little."], "structure": {"cell": {"a": 15.706, "b": 5.976, "c": 5.946, "beta": 99.75}, "sites": [["Sc", "8f", 0.1642, 0.1336, 0.0818], ["Mg", "4e", 0, 0.4163, 0.25], ["Sn", "4e", 0, 0.9158, 0.25], ["Sn", "8f", 0.1707, 0.3674, 0.578]], "relaxed_in": "r²SCAN", "starting_structure": "a calculated one from the Alexandria database"}, "values": {"sites": {"Sn1": {"isomer_shift_mm_per_s": 2.11, "quadrupole_splitting_mm_per_s": 1.68, "Vzz_1e21_V_per_m2": -18.3, "asymmetry": 0.81, "Vzz_axis": "at 17° to its shortest bond (to Sc)"}, "Sn2": {"isomer_shift_mm_per_s": 2.08, "quadrupole_splitting_mm_per_s": -1.65, "Vzz_1e21_V_per_m2": 18.8, "asymmetry": 0.6, "Vzz_axis": "at 88° to its shortest bond (to Sc)"}}, "mean_isomer_shift_mm_per_s": 2.09}, "ground_state": {"method": "r²SCAN", "program": "dft", "energy_above_hull_meV_per_atom": 58, "magnetic_order": "none"}, "notes_on_the_results": {"notes": ["By Löwdin's projections, Sn1's valence shell holds 1.56 s and 3.22 p electrons, of which the p orbital along the axis of Vzz holds 1.18 electrons, and the two across it 1.02 each on average; Sn2's valence shell holds 1.53 s and 3.15 p electrons, of which the p orbital along the axis of Vzz holds 0.87 electrons, and the two across it 1.14 each on average. These counts move charge from anions to cations, so they compare only between sites with like neighbours, and to about 0.03 electron. In our tests such counts followed large changes of a gradient, but not always those of about 10%. In a few test crystals an s electron was worth about +3.6 mm/s of shift, and a p electron −0.4."]}, "run_times": {"this_property": ["r²SCAN single point with electric field gradients, 2 runs (12 atoms): 12 s (405 k-points) and 22 s (720 k-points) on 16 vCPUs (AMD EPYC).", "r²SCAN single point (12 atoms, 405 k-points): 17 s on 16 vCPUs (AMD EPYC).", "Together these used 14 vCPU-minutes."]}}